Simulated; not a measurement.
{"formula": "K2Cu2ThTe4", "space_group": "C2/m", "property": "spin–orbit splittings at the band edges", "method": {"name": "r²SCAN with spin–orbit coupling", "program": "dft", "known_error": "In our tests on 11 semiconductors with no atom heavier than tellurium, r²SCAN's split-off energies were typically 5% under the measured ones (in Carrier and Wei, arXiv:cond-mat/0403409), while its gaps are usually too narrow, and its spin splittings have had only one test against measurement (Sakano et al., arXiv:1205.3005)."}, "notes": ["The bands, and so the gap, were made self-consistent with spin–orbit coupling, with no atom moved.", "The crystal has an inversion, which with time reversal keeps every level twofold, so no band's spins are split.", "The remaining notes are on the crystal's structure and ground state.", "r²SCAN+rVV10 puts Cu's and Ag's filled d levels too high, so such a compound's gap is typically 0.6 to 1.1 eV too narrow, and can close."], "caution": "Some of these results are doubtful; see the notes after them.", "structure": {"cell": {"a": 15.926, "b": 4.374, "c": 8.368, "beta": 109.77}, "sites": [["K", "4i", 0.137, 0, 0.5614], ["Cu", "4i", 0.3204, 0, 0.0073], ["Th", "2a", 0, 0, 0], ["Te", "4i", 0.2055, 0, 0.1835], ["Te", "4i", 0.4778, 0, 0.249]], "relaxed_in": "r²SCAN+rVV10", "starting_structure": "a calculated one from the Alexandria database"}, "values": {"r²SCAN_gap_without_the_coupling_eV": 0.59, "r²SCAN_gap_with_the_coupling_eV": 0.54, "valence_top_at": "Γ", "conduction_bottom_at": "Γ", "valence_spin_splitting_meV": 0, "valence_spin_splitting_coefficient_α_eV_Å": 0, "conduction_spin_splitting_meV": 0, "conduction_spin_splitting_coefficient_α_eV_Å": 0}, "ground_state": {"method": "r²SCAN+rVV10", "program": "dft", "energy_above_hull_meV_per_atom": 7, "magnetic_order": "none"}, "notes_on_the_results": {"notes": ["Without the coupling, the valence edge at Γ has three levels within 665 meV. With it, the second pair of levels there lies 365 meV lower than the first, and the third 768 meV lower. The closest fit to one threefold level has a split-off energy of 336 meV. That doesn't count as a value, since levels so far apart may be unrelated, and fit by chance.", "Without the coupling, the conduction edge isn't a threefold level that lies clear of the other bands, so it gets no split-off energy."]}, "run_times": {"this_property": ["r²SCAN single point, 2 runs (9 atoms): 9 s (36 k-points) and 35 s (144 k-points) on 4 vCPUs.", "r²SCAN single point with band energies (9 atoms, 96 k-points, bands at 141 k-points): 15 s on 16 vCPUs (Intel Xeon).", "r²SCAN single point with band energies (9 atoms, 96 k-points, bands at 5 k-points): 21 s on 4 vCPUs (Intel Xeon).", "r²SCAN+SOC single point with band energies (9 atoms, 60 k-points, with a search for the band edges over many further k-points): 20 s on 16 vCPUs (Intel Xeon).", "Together these used 14 vCPU-minutes."]}}